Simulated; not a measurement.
{"formula": "Cs3Cr2Se4", "space_group": "C2/c", "property": "Bader charges", "method": {"name": "r²SCAN+rVV10, with Bader's analysis of the density", "program": "our DFT code", "known_error": "In our tests on over 100 crystals, our DFT code's and VASP's mean charges of an element differed by 0.01 e in the median, and by about 0.3 e at most, in perchlorates, where our DFT code's match a calculation with all the electrons."}, "notes": ["A Bader charge is not an oxidation state: in a salt it's usually smaller, and in an alloy it also counts how the atoms share the space.", "Our own script averages the atoms' charges, and gives any maximum of the density on a bond between two like atoms of a non-metal or metalloid to those atoms.", "Electrons between the atoms, as in an electride, count as an atom's unless the density has a maximum there.", "The remaining notes are on the crystal's structure and ground state.", "r²SCAN+rVV10 can give a metal moments that are too large, or that the real one lacks, and can choose the wrong order."], "caution": "The crystal's structure or ground state is in some doubt; see the notes after the results.", "structure": {"cell": {"a": 13.455, "b": 7.326, "c": 12.264, "beta": 91.75}, "sites": [["Cs", "4e", 0, 0.0734, 0.25], ["Cs", "8f", 0.1166, 0.3419, 0.5537], ["Cr", "8f", 0.2451, 0.2959, 0.8667], ["Se", "8f", 0.1287, 0.1437, 0.9865], ["Se", "8f", 0.2076, 0.408, 0.2821]], "relaxed_in": "r²SCAN+rVV10", "starting_structure": "a calculated one from the Alexandria database"}, "values": {"mean_charges_e": {"Cs": 0.77, "Cr": 1.09, "Se": -1.12}, "mean_basin_volumes_Å3": {"Cs": 38.2, "Cr": 14.3, "Se": 38.7}}, "ground_state": {"method": "r²SCAN+rVV10", "program": "our DFT code", "energy_above_hull_meV_per_atom": 31, "magnetic_order": "ferromagnetic", "kind_of_order_is_decided_in_this_method": false}, "notes_on_the_results": {"notes": ["The remaining notes are on the crystal's structure and ground state.", "The magnetic order is undecided, since the lowest states are too close to rank with confidence."]}, "run_times": {"this_property": ["Our DFT code, r²SCAN+rVV10 single point with Bader charges (18 atoms, 160 k-points, spin-polarised): 2.8 min on 16 vCPUs (Intel Xeon)."]}}